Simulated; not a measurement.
{"step": "CH2CNCH2* → CH2CNCH* + H*", "face": "RuAl(100)", "about": "Part of a network of reactions for the thermal atomic layer deposition of RuAl on itself. The slab was cut from the crystal at rev-vdW-DF2's lattice (a = 2.993 Å), and is 8.8 Å thick, with its lowest 57% of atoms held and Al outermost. In rev-vdW-DF2 it had the lowest surface energy of 8 endings of 5 low-index faces that aren't polar, each in its smallest cell, at chemical potentials midway between those of the film's equilibria with its two neighbouring solids. In rev-vdW-DF2's tests of this slab with Cl, CO and an adatom, a finer k-mesh than the energies' moved an energy of adsorption by up to 0.02 eV (0.9%), a wider cell (where the site was the same) by 0.02 eV (0.9%), and more held layers by 0.02 eV (1.2%), where the percentages are of those energies' mean size.", "method": "Plane-wave PAW DFT in our DFT code. rev-vdW-DF2 made the structures and vibrations, from starts that learned potentials proposed, and r²SCAN+rVV10, optB88-vdW and RPBE are single points on those structures. optB88-vdW is close kin to rev-vdW-DF2, so their agreement shows little, and RPBE has no dispersion, so it binds large fragments too weakly. A star marks what is adsorbed. Each fragment is alone in its cell on a clean face, where a film that grows is crowded and rough. Energies are electronic, with no zero-point energy unless they say so. The slab is Al48Ru36, with its lowest 48 atoms held, in a cell of 1.07 nm² by 25 Å, with a dipole correction. Its k-mesh is 2×2 shifted for structures and 3×3 for energies, which are extrapolated from a Gaussian smearing of 0.2 eV. Each energy had a search for lower electronic states. rev-vdW-DF2's also tested for a magnet, and the other methods have spin only where it found one. Wavenumbers are with the slab held still, so by the reduced mass the stretch of a bond to one of its atoms is too low, by up to about half where that atom is much the lighter. Reactants and products are each at their lowest found, and apart, from runs that aren't among those timed here. Atoms count as bonded within 1.22 times the sum of their covalent radii plus 0.1 Å, and hollows of different stacking aren't told apart.", "search": "The learned potential PET-MAD began 18 scans and 40 guesses with the bonds half made, and refined the lowest, which it also tried at 24 other places. Another learned potential climbed from 32 copies of the lowest tops. DFT tried 1 of the lowest paths, and a lower one may exist. Moves between sites and conformers are taken to be faster than the step. One calculator jumped between all these structures, which is the likely cause of any warning on its trajectory's energy.", "known_errors": ["Against 15 barriers of small molecules on Ru, Rh, Ir and NiAl, derived from measurements (three are those of functionals that match molecular beams, one of them RPBE), the mean absolute error was 0.41 eV (46% of the mean size) in rev-vdW-DF2, 0.50 (55%) in r²SCAN+rVV10, 0.35 (39%) in optB88-vdW and 0.16 (18%) in RPBE. On average rev-vdW-DF2 put the 7 from the gas 0.56 eV (77%) too low, the 5 splittings on the surface 0.29 eV (31%) too low and the 3 recombinations 0.28 eV (22%) too high. In rev-vdW-DF2, 29 differences between them of over 0.2 eV (0.87 on average) were 58% off, and 86% had the right sign. So rev-vdW-DF2 missed our pass mark (0.2 eV and 25%, with differences under 50% off and 85% right in sign). RPBE met it. Trends between faces are barely tested. No measured case had a halogen, a precursor or a large ligand, or was on Mo or a silicide.", "A random 162 steps were searched again on PET-MAD alone, about three times as hard and from another seed. In rev-vdW-DF2 its top was over 0.1 eV lower (about 14% of a typical barrier) in 24, and that much higher in 11. Only 10 of the lower ones were converged saddles that lead to the products, and those were at most 0.5 eV lower.", "As a test of the program alone, VASP made r²SCAN+rVV10 single points on the same structures for 1099 steps of smaller fragments without spin. Its barriers differed from our DFT code's by a mean 0.004 eV (0.6% of their mean size), and by at most 0.03."], "outcome": "The top is a saddle that was converged on DFT's forces, with a negative curvature along its mode. DFT relaxations from its two sides gave the structures before and after it. Those could stop at 0.05 eV/Å, so either may be a shelf and no true minimum.", "top_above_the_reactants_eV": {"rev-vdW-DF2": 1.79, "r²SCAN+rVV10": 1.8, "optB88-vdW": 1.86, "RPBE": 1.89, "range": "0.10 eV, 5% of their mean size (0.07 eV without RPBE)"}, "reaction_energy_eV": {"rev-vdW-DF2": 1.01, "r²SCAN+rVV10": 1.2, "optB88-vdW": 0.93, "RPBE": 0.8, "range": "0.40 eV, 41% of their mean size (0.27 eV without RPBE)", "signs": "agree"}, "rates": {"about": "By transition-state theory, at kT/h over the highest in free energy of the top and the two sides, with no tunnelling, diffusion or count of equivalent paths. Where two fragments meet, a constant is per site, and is to be multiplied by both coverages. The adsorbate's atoms vibrate harmonically on a rigid slab, with imaginary modes and those under 50 cm⁻¹ raised to that, which understates the entropy of what is loosely bound.", "°C": [200, 300, 400], "forward": {"rev-vdW-DF2_zero_point_change_to_the_top_eV": -0.23, "rev-vdW-DF2_prefactor_over_the_top_at_300_°C_per_s": "1.3e+13", "log10_rate_constant_per_s": {"rev-vdW-DF2": [-3.6, -0.6, 1.5], "r²SCAN+rVV10": [-3.7, -0.7, 1.4], "optB88-vdW": [-4.4, -1.2, 1.0], "RPBE": [-4.7, -1.5, 0.8], "range": [1.1, 0.9, 0.7], "range_without_RPBE": [0.8, 0.6, 0.5]}}, "backward": {"rev-vdW-DF2_zero_point_change_to_the_top_eV": -0.07, "rev-vdW-DF2_prefactor_over_the_top_at_300_°C_per_s": "2.9e+12", "log10_rate_constant_per_s": {"rev-vdW-DF2": [4.8, 6.2, 7.1], "r²SCAN+rVV10": [6.8, 7.8, 8.5], "optB88-vdW": [3.3, 4.9, 6.1], "RPBE": [1.6, 3.5, 4.9], "range": [5.2, 4.3, 3.6], "range_without_RPBE": [3.5, 2.9, 2.4]}}}, "in_rev-vdW-DF2": {"apart": {"CH2CNCH2*": "C to 1 Al (×3); N to 1 Al", "CH2CNCH*": "C to 1 Al (×3)", "H*": "H to 1 Al"}, "along_the_path": {"before": {"eV_against_the_top_on_the_structures_mesh": -1.76, "parting_C6–H7_Å": 1.1, "bonded": "C to 1 Al (×3); N to 1 Al"}, "top": {"eV_against_the_top_on_the_structures_mesh": 0.0, "parting_C6–H7_Å": 1.73, "bonded": "C to 1 Al (×3); N to 1 Al; H to 1 Ru"}, "after": {"eV_against_the_top_on_the_structures_mesh": -0.03, "parting_C6–H7_Å": 2.12, "bonded": "C to 1 Al (×3); N to 1 Al; H to 1 Ru"}}, "at_the_top": {"bonds_to_the_slab_Å": {"C1–Al(s)": [2.12], "C4–Al(s)": [2.05], "N5–Al(s)": [1.98], "C6–Al(s)": [2.01], "H7–Ru(s)": [1.76]}, "own_bonds_Å": {"C1–H2": 1.1, "C1–H3": 1.1, "C1–C4": 1.44, "C4–N5": 1.37, "N5–C6": 1.4, "C6–H8": 1.1}, "bader_charge_e": -2.55, "bader_charges_e": {"C1": -0.54, "H2": 0.01, "H3": 0.0, "C4": -0.14, "N5": -1.37, "C6": -0.26, "H7": -0.27, "H8": 0.02}, "work_function_eV": {"clean": 3.36, "with_it": 3.79}, "d_band_centre_of_the_bonded_atoms_when_clean_eV": -1.24, "largest_move_of_a_slab_atom_Å": 0.23, "wavenumbers_cm-1": "461i 188 222 257 323 353 358 476 537 593 650 692 791 827 915 1051 1128 1145 1171 1288 1390 2945 2959 3033", "structure_Å": "C1 0.00 0.00 2.17; H2 -0.14 0.87 2.82; H3 0.80 -0.68 2.50; C4 -1.18 -0.66 1.68; N5 -2.40 -0.06 1.73; C6 -2.54 1.33 1.84; H7 -3.70 1.62 0.58; H8 -3.27 1.68 2.59; Al(s) 0.62 0.45 0.19; Al(s) -1.02 -2.01 0.14; Al(s) -3.46 -0.47 0.11; Al(s) -1.76 2.20 0.20; Ru(s) -3.88 1.69 -1.17"}}, "run_times": ["a search for a fragment's poses with the learned potential PET-MAD (92 atoms): 329 s on 16 vCPUs (AMD EPYC).", "a search for a step's saddles with the learned potential PET-MAD (92 atoms): 727 s on 16 vCPUs (Intel Xeon).", "rev-vdW-DF2 search for a saddle and its ends in our DFT code, with the learned potential PET-MAD choosing the steps (92 atoms): 851 s on 16 vCPUs (Intel Xeon).", "rev-vdW-DF2 relaxation of a slab in our DFT code (84 atoms): 28 s on 16 vCPUs (AMD EPYC).", "rev-vdW-DF2 single point on a slab in our DFT code, with a search for lower electronic states, 3 runs (84 to 92 atoms): 19 to 307 s each on 16 vCPUs (AMD EPYC, Intel Xeon).", "r²SCAN+rVV10 single point on a slab in our DFT code, with a search for lower electronic states, 2 runs (84 to 92 atoms): 89 to 110 s each on 16 vCPUs (AMD EPYC).", "optB88-vdW single point on a slab in our DFT code, with a search for lower electronic states, 2 runs (84 to 92 atoms): 42 to 65 s each on 16 vCPUs (AMD EPYC, Intel Xeon).", "RPBE single point on a slab in our DFT code, with a search for lower electronic states, 2 runs (84 to 92 atoms): 21 to 31 s each on 16 vCPUs (AMD EPYC).", "searches for saddles and their ends with a learned potential, and not DFT (92 atoms): 20 s on one shared H100.", "rev-vdW-DF2 force constants of an adsorbate by finite differences in our DFT code, 2 runs (92 atoms): 668 to 1,293 s each on 16 vCPUs (Intel Xeon)."]}